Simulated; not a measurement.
{"formula": "Mn3Pt", "space_group": "P-4m2", "property": "orbital make-up of the electronic states", "method": {"name": "r²SCAN, with Löwdin's projections of the states", "program": "our DFT code", "known_error": "In our tests on 61 crystals, our DFT code and VASP agreed within 0.05 eV on a centre and 1 point on a share nine times in ten, but another choice of orbitals often changes a share by 10 to 60% of itself, and typically moves a centre by 0.1 eV, or by 0.3 for an early metal's d and 0.7 for a metal's p."}, "notes": ["Our DFT code projects the states on free atoms' orbitals, made orthogonal by Löwdin's method, and our own script averages over energy, so counts and shares are approximate.", "A shell's centre is the mean energy of the middle 80% of its filled states, over all its element's atoms, and its marks are the means around their 10% and 90% points. Its count includes its share of the bonds, so a formally empty shell has one too.", "Energies are from the Fermi level, and states are counted down to −12 eV. A shell may have gaps between its marks, so its centre is a mean and needn't be a level. Weight in a distant band can pull a mark far out, and the centre too.", "Densities of states are of both spins, and are converged to about 5%, except beside narrow peaks and in dips. Those at the Fermi level are averaged over about 0.1 eV, so beside a steep edge they take in its tail.", "The rest of the states lies in shells that aren't named, such as most elements' outer s, or in no orbital, as between the atoms. Most metals' empty p shells aren't projected on, so their neighbours' counts and shares take in part of that weight.", "These states are calculated without spin–orbit coupling, which would split Pt 5d.", "The remaining notes are on the crystal's structure and ground state.", "r²SCAN can give a metal moments that are too large, or that the real one lacks, and can choose the wrong order.", "r²SCAN's large moments on Mn made several metals' volumes over 5% too large in our tests."], "caution": "The crystal's structure or ground state is in some doubt; see the notes after the results.", "structure": {"cell": {"a": 3.807, "c": 4.023}, "sites": [["Mn", "1a", 0, 0, 0], ["Mn", "2g", 0, 0.5, 0.4818], ["Pt", "1b", 0.5, 0.5, 0]], "relaxed_in": "r²SCAN", "starting_structure": "a measured one from the Crystallography Open Database"}, "values": {"filled_shells": {"Mn 3d": {"electrons_per_atom": 5.5, "centre_eV": -3.42, "lower_mark_eV": -5.2, "upper_mark_eV": -1.5}, "Pt 5d": {"electrons_per_atom": 9.1, "centre_eV": -3.97, "lower_mark_eV": -5.6, "upper_mark_eV": -2.0}}, "states_at_the_fermi_level_per_eV_per_atom": 0.59, "mean_states_per_eV_per_atom_in_ranges_from_the_fermi_level": {"−1.5 to 0 eV": 0.5, "−0.3 to 0 eV": 0.42, "0 to 0.3 eV": 0.7, "0 to 1.5 eV": 0.93}, "shares_at_the_fermi_level_percent": {"Mn 3d": 66, "Pt 5d": 6, "the rest": 28}, "states_at_the_fermi_level_per_eV_per_atom_of_its_element": {"Mn 3d": 0.52, "Pt 5d": 0.15}}, "ground_state": {"method": "r²SCAN", "program": "our DFT code", "energy_above_hull_meV_per_atom": 0, "magnetic_order": "antiferromagnetic"}, "notes_on_the_results": {"notes": ["Within 1.5 eV of the Fermi level the density of states, per eV and atom and averaged over about 0.1 eV, is highest (1.68) at +0.95 eV. It stays above half of that from +0.73 to +1.48 eV. Within 1.5 eV of the Fermi level it is lowest (0.33) at −0.35 eV.", "The remaining notes are on the crystal's structure and ground state.", "The crystal's relaxation began in space group Pm-3m with 4 atoms in the primitive cell, and didn't keep that symmetry.", "Learned potentials relaxed some other structures of this formula and put them higher, and DFT didn't calculate them, so one may still be lower."]}, "run_times": {"this_property": ["Our DFT code, r²SCAN single point with density of states (8 atoms, 405 k-points, 2,312-point k-mesh for the density of states, spin-polarised): 41 s on 16 vCPUs (AMD EPYC)."]}}